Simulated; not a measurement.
{"formula": "HfTiCSe", "space_group": "P-3m1", "property": "optical response and colour of a metal", "method": {"name": "r²SCAN", "program": "dft", "known_error": "In our tests on 21 metals, its reflectance near 633 nm missed the measured one by 4 percentage points in the median, but by 19 to 28 in copper, TiN and AuAl₂, and in an earlier test by 38 in VN."}, "notes": ["The spectrum is that of independent particles, without local fields or spin–orbit coupling. The free electrons' damping isn't calculated, but taken as 0.1 eV. The transitions between bands are smeared by 0.1 eV, and their lifetimes, which would smooth peaks and dips, are left out.", "A reflectance is a flat surface's at normal incidence, and the colour is that of its mirror reflection in daylight. They and ε are means over polarisations. The film is free-standing and has that mean ε, and the sunlight is AM1.5G. The sphere is far smaller than the wavelength, and a value for a range is a mean over photon energy. The dip is the lowest clear local minimum from 390 to 750 nm, and its place is only rough.", "The lowest plasmon is taken as the first energy at which ε₁ rises through zero with an ε₂ under 2, or under 5 if that zero is sharp. The strongest peak of energy loss can lie far higher. Over 8 eV ε₁ often grazes zero, so the plasmon can be many eV wide, and another zero could have counted. Its energy hasn't been tested against measurement."], "values": {"unscreened_plasma_energy_of_free_electrons_eV": 2.62, "least_unscreened_plasma_energy_over_polarisations_eV": 2.03, "polarisation_of_plasmon_and_onset": "across c", "lowest_plasmon_eV": 21.12, "interband_onset_eV": null, "reflectance_percent": {"450 nm": 32, "550 nm": 44, "633 nm": 49, "650 nm": 49}, "permittivity_at_633_nm": {"ε1": 0.66, "ε2": 13}, "dip_in_reflectance": {"wavelength_nm": 440, "reflectance_percent": 31}, "interband_ε2": {"0.5 eV": 49, "0.75 eV": 41, "1 eV": 34, "1.25 eV": 27, "1.5 eV": 22, "2 eV": 12, "3 eV": 8.5, "5 eV": 12}, "colour_CIELAB": {"L*": 72, "a*": 1, "b*": 14, "C*": 14}, "sunlight_absorbed_by_an_opaque_piece_percent": 49, "daylight_through_a_10_nm_film_percent": 39, "width_of_hyperbolic_range_eV": 0.0, "absorption_of_a_small_sphere_in_water_um2_per_um3": {"400 to 700 nm": 19, "700 to 1350 nm": 5.8}, "mean_interband_ε2_from_800_to_2500_nm": 33}, "structure": {"cell": {"a": 3.361, "c": 12}, "sites": [["Hf", "2d", "1/3", "2/3", 0.1005], ["Ti", "2d", "1/3", "2/3", 0.4127], ["C", "1a", 0, 0, 0], ["C", "1b", 0, 0, 0.5], ["Se", "2d", "1/3", "2/3", 0.7389]], "relaxed_in": "r²SCAN", "starting_structure": "a calculated one from the Open Quantum Materials Database"}, "ground_state": {"method": "r²SCAN", "program": "dft", "energy_above_hull_meV_per_atom": 13, "magnetic_order": "none"}, "notes_on_the_results": {"notes": ["The free electrons' plasma energy is 2.62 eV (2.9 across c and 2.0 along c). The plasmon is given for light polarised across c, where the crystal conducts best. That polarisation's ε₁ first rises through zero at 0.63 eV, but with an ε₂ of 51 that is too damped to count as a plasmon. The lowest zero that is sharp, or has little loss, is the plasmon at 21.12 eV.", "Up to 8 eV, the mean ε₂ of the transitions between bands has a local peak of 13 at 4.5 eV. For light polarised across c, the ε₂ of the transitions between bands is already over 1 at 0.3 eV, the lowest energy that is looked at, so no onset is given. A clear window, in which it stays under 1 just above the plasmon, is looked for only where the plasmon lies under 5 eV.", "At 633 nm, by axis, ε is −3.7 + 12i across c and 9.4 + 13i along c. Depending on the polarisation, it reflects 53% across c and 41% along c, a contrast of 12 points.", "Between 0.5 and 5 eV, a small sphere of it in water absorbs with its most prominent peak at 2.48 eV, where its cross-section for each volume is 24 μm² per μm³ and ε is −0.07 + 6.9i for the polarisation that absorbs most. By 5 eV that cross-section has risen further, to 42. The sphere's plasmon needs ε₁ near −3.5 and a small ε₂.", "From 0.85 eV to 2.48 eV, ε₁ is negative for one polarisation and positive for another, and that is the widest of several such stretches. But to count as hyperbolic it has to be larger in size than ε₂ in both, and no such range is 0.05 eV wide. Within that stretch it comes nearest at 1.73 eV, where ε is −6.7 + 14i across c and 6.6 + 14i along c."]}, "run_times": {"this_property": ["r²SCAN single point with independent-particle optics (8 atoms, 676 k-points, 116 bands, k·p interpolation between the k-points): 70 s on 4 vCPUs (AMD EPYC)."]}}